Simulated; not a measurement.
{"formula": "PrAgSb2", "space_group": "P4/nmm", "property": "electric field gradients and quadrupole couplings", "method": {"name": "r²SCAN+rVV10", "program": "our DFT code", "known_error": "In our tests on 74 crystals, 83 quadrupole couplings of various elements lay typically 10% from the measured ones, and within 25% four times in five, though small ones can be far off."}, "notes": ["The gradients are for atoms at rest. Vzz is the tensor's principal value of largest size. A coupling is the size of eQVzz/h, for the isotope's tabulated quadrupole moment Q (Stone, IAEA, INDC(NDS)-0833, 2021). A site's number counts its element's sites in the structure's order.", "Spin–orbit coupling is left out, which can move the gradients at and beside Sb. In our tests it moved some heavy elements' by next to nothing, and Bi's in Bi₂Se₃ by over half.", "In our tests on five metals of lanthanides with 4f in the core, each relaxed in both codes, our DFT code's and VASP's gradients at atoms other than the lanthanide and Pt differed by up to a quarter, and small ones and their asymmetries by more.", "Any hyperfine field from the 4f moments of Pr is left out.", "The remaining notes are on the crystal's structure and ground state.", "Pr is calculated as trivalent, with its 4f electrons held in the core, so their moment and levels are left out. Its PAW file is pslibrary's, regenerated with an added f projector that was set by agreement with VASP.", "The ground state's values with spin–orbit coupling are our DFT code's without it, plus the changes that VASP finds in r²SCAN, since our DFT code can't add it with our PAW files that hold 4f electrons in the core."], "caution": "Some of these results are doubtful; see the notes after them.", "values": {"sites": {"Pr": {"Vzz_1e21_V_per_m2": null}, "Ag": {"Vzz_1e21_V_per_m2": null}, "Sb1": {"Vzz_1e21_V_per_m2": -40.1, "asymmetry": 0.0, "Vzz_axis": "along c", "isotope": "121Sb", "quadrupole_coupling_size_MHz": 527, "highest_NQR_line_MHz": 158}, "Sb2": {"Vzz_1e21_V_per_m2": 10.2, "asymmetry": 0.0, "Vzz_axis": "along c", "isotope": "121Sb", "quadrupole_coupling_size_MHz": 134, "highest_NQR_line_MHz": 40.3}}}, "structure": {"origin_choice": 2, "cell": {"a": 4.359, "c": 10.839}, "sites": [["Pr", "2c", 0.25, 0.25, 0.2638], ["Ag", "2a", 0.75, 0.25, 0], ["Sb", "2b", 0.75, 0.25, 0.5], ["Sb", "2c", 0.25, 0.25, 0.8291]], "relaxed_in": "r²SCAN+rVV10", "starting_structure": "a calculated one from the Materials Project"}, "ground_state": {"method": "r²SCAN+rVV10", "program": "our DFT code", "energy_above_hull_meV_per_atom": 0, "magnetic_order_without_4f_moments": "none"}, "notes_on_the_results": {"notes": ["In 10²¹ V/m², Vzz comes out as +3.29 (asymmetry 0.00) at Pr. That isn't given as a value, since the 4f electrons are frozen as a round shell, which leaves out their own gradient.", "In 10²¹ V/m², Vzz comes out as −0.19 (asymmetry 0.00) at Ag. That isn't given as a value, since it changes much with the k-points.", "By Löwdin's projections, Sb1's p orbital along the axis of Vzz holds 1.39 electrons, and the two across it 1.00 each on average; Sb2's p orbital along the axis of Vzz holds 1.30 electrons, and the two across it 1.32 each on average. These counts move charge from anions to cations, so they compare only between sites with like neighbours, and to about 0.03 electron. In our tests such counts followed large changes of a gradient, but not always those of about 10%.", "The remaining notes are on the crystal's structure and ground state.", "An estimate puts this formula's other structure higher. It rests on a stored DFT result in VASP's r²SCAN, shifted by a fit to the scale of our DFT code's r²SCAN+rVV10. Only the shift depends on a structure that a learned potential relaxed."]}, "run_times": {"this_property": ["Our DFT code, r²SCAN+rVV10 single point with electric field gradients, 2 runs (8 atoms): 11 s (968 k-points) and 14 s (1,960 k-points) on 16 vCPUs (AMD EPYC).", "Our DFT code, r²SCAN+rVV10 single point (8 atoms, 432 k-points): 29 s on 4 vCPUs (AMD EPYC).", "Together these used 8.6 vCPU-minutes."]}}